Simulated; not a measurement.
{"formula": "TiPd6Au2", "space_group": "C2/m", "property": "electric field gradients and quadrupole couplings", "method": {"name": "r²SCAN", "program": "our DFT code", "known_error": "These runs use's own PAW data, which differ from the ground state's."}, "notes": ["The gradients are for atoms at rest. Vzz is the tensor's principal value of largest size. A coupling is the size of eQVzz/h, for the isotope's tabulated quadrupole moment Q (Stone, IAEA, INDC(NDS)-0833, 2021). A site's number counts its element's sites in the structure's order.", "Spin–orbit coupling is left out, which can move the gradients at and beside Au. In our tests it moved some heavy elements' by next to nothing, and Bi's in Bi₂Se₃ by over half."], "caution": "Some of these results are doubtful; see the notes after them.", "values": {"sites": {"Ti": {"Vzz_1e21_V_per_m2": -0.77, "asymmetry": 0.8, "isotope": "49Ti", "quadrupole_coupling_size_MHz": 4.63, "highest_NQR_line_MHz": 0.925}, "Pd1": {"Vzz_1e21_V_per_m2": 7.93, "asymmetry": 0.09, "isotope": "105Pd", "quadrupole_coupling_size_MHz": 127, "highest_NQR_line_MHz": 37.9}, "Pd2": {"Vzz_1e21_V_per_m2": 5.74, "asymmetry": 0.48, "isotope": "105Pd", "quadrupole_coupling_size_MHz": 91.7, "highest_NQR_line_MHz": 26.4}, "Pd3": {"Vzz_1e21_V_per_m2": 1.17, "asymmetry": 0.26, "isotope": "105Pd", "quadrupole_coupling_size_MHz": 18.6, "highest_NQR_line_MHz": 5.51}, "Au": {"Vzz_1e21_V_per_m2": -10.2, "asymmetry": 0.04, "Vzz_axis": "at 38° to its shortest bond (to Pd)", "isotope": "197Au", "quadrupole_coupling_size_MHz": 135, "highest_NQR_line_MHz": 67.3}}}, "structure": {"cell": {"a": 8.786, "b": 4.006, "c": 8.288, "beta": 107.99}, "sites": [["Ti", "2a", 0, 0, 0], ["Pd", "4i", 0.0018, 0, 0.3248], ["Pd", "4i", 0.3354, 0, 0.1083], ["Pd", "4i", 0.3367, 0, 0.4455], ["Au", "4i", 0.3314, 0, 0.7774]], "relaxed_in": "r²SCAN", "starting_structure": "a calculated one from the Alexandria database"}, "ground_state": {"method": "r²SCAN", "program": "our DFT code", "energy_above_hull_meV_per_atom": 23, "magnetic_order": "none"}, "notes_on_the_results": {"notes": ["By Löwdin's projections in our DFT code, Au's d orbitals hold 9.65 electrons, and dxy + dx²−y² − (dxz + dyz)/2 − dz² is −0.03, with z along the axis of Vzz. These counts move charge from anions to cations, so they compare only between sites with like neighbours, and to about 0.03 electron. A positive imbalance makes Vzz more positive, but uneven p orbitals, which aren't counted, often outweigh it.", "The gradient at Pd1, Pd2 and Pd3 is what is left of large parts that cancel. In our repeats of gradients over 0.3 × 10²¹ V/m² that passed our other checks, our DFT code's and VASP's sizes differed by over a quarter at 3 of 36 sites of Pd.", "The gradient at Au is less sure than the known error says. Those of linear gold(I) were 11 to 38% too small, and those of square-planar gold(III) up to 1.9 mm/s off, most of all where the measured one is near zero.", "At Ti, Pd1, Pd2 and Pd3, a coarser mesh of k-points may change the gradient by up to a quarter, or by 0.04 × 10²¹ V/m² where it is small.", "The remaining notes are on the crystal's structure and ground state.", "Another structure of this formula, one built by analogy with a form of ZrPd₆Au₂, in space group P4_2/mnm, lies 23 meV per atom below the crystal."]}, "run_times": {"this_property": ["Our DFT code, r²SCAN single point with electric field gradients (9 atoms, 2,800 k-points): 56 s on 16 vCPUs (Intel Xeon).", "Our DFT code, r²SCAN single point with electric field gradients on a coarser k-mesh as a check (9 atoms, 1,512 k-points): 67 s on 16 vCPUs (Intel Xeon).", "Our DFT code, r²SCAN single point (9 atoms, 675 k-points): 28 s on 16 vCPUs (Intel Xeon).", "Together these used 40 vCPU-minutes."]}}